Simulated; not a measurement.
{"formula": "TlMnNpCl6", "space_group": "P-31c", "property": "effective masses", "method": {"name": "r²SCAN+U+rVV10 without spin–orbit coupling or phonons, as the bare bands' conductivity masses, averaged over each edge's carriers at 300 K", "program": "The DFT code and BoltzTraP2 26.3.1"}, "notes": ["A carrier's mass is the harmonic mean over directions.", "The distance to the next band is the least at one k-point, among the states within 0.1 eV of the edge.", "The masses are averaged over magnetic domains.", "A density-of-states mass is that of one band with both spins which would hold as many carriers.", "The moments are held in their order, which a real crystal may have lost at 300 K. Another order, even of nearly the same energy, can halve or double a heavy mass.", "Values are capped at 50 mₑ. A heavier mass is only rough, and the interpolation's noise can make it far too light.", "These masses can depend strongly on the U, and with the same U two codes differed by a quarter in one of our tests. Real carriers in such a crystal may hop as small polarons, which are left out.", "In reality an actinide's 5f bands are much changed by spin–orbit coupling and by correlation, which are left out, so the figures for any edge that is made of them are only a rough guide.", "Coordinates of k are in the reciprocal axes of the conventional cell.", "The remaining notes are on the crystal's structure and ground state.", "A partly filled 5f shell has several states in r²SCAN, and a calculation can end in one that is up to 0.1 eV per atom above the lowest, with another gap and another ranking of the magnetic orders.", "The ground state's moments on neptunium are the spins alone, without the orbital moments that spin–orbit coupling brings. The real moments on neptunium, and their order, may be quite different, or they may vanish.", "r²SCAN puts the filled 5f levels of neptunium too high and the empty ones too low, so the real gap may be much wider than r²SCAN's, as it was by 1.5 to 2 eV in our tests of three dioxides.", "With spin–orbit coupling a gap in r²SCAN+U+rVV10 is usually too narrow, so it needn't be nearer the real one than the gap without.", "r²SCAN+U+rVV10 can choose the wrong magnetic order, or give one to a crystal that really has none."], "caution": "Some of these results are doubtful; see the notes after them.", "structure": {"cell": {"a": 6.922, "c": 13.164}, "sites": [["Tl", "2b", 0, 0, 0], ["Mn", "2c", "1/3", "2/3", 0.25], ["Np", "2d", "2/3", "1/3", 0.25], ["Cl", "12i", 0.0218, 0.3848, 0.1363]], "relaxed_in": "r²SCAN+U+rVV10 (U = 1.7 eV on Mn)", "starting_structure": "a calculated one from the Alexandria database"}, "values": {"electron_mass_mₑ": "over 50", "electron_masses_by_direction_mₑ": {"in the ab plane": 47, "along c": "over 50"}, "electron_density_of_states_mass_mₑ": 16, "effective_density_of_conduction_states_at_300_K_per_cm3": 1.5e+21, "conduction_bottom_at": "near k = (0.5, −0.22, 0.22)", "distance_to_the_next_conduction_band_of_its_spin_eV": 0.0, "distance_to_the_conduction_bottom_of_the_other_spin_eV": 0.79, "hole_mass_mₑ": "over 50", "hole_masses_by_direction_mₑ": {"in the ab plane": "over 50", "along c": "over 50"}, "hole_density_of_states_mass_mₑ": 16, "effective_density_of_valence_states_at_300_K_per_cm3": 1.6e+21, "valence_top_at": "near k = (0.17, −0.06, 0.11)", "distance_to_the_next_valence_band_of_its_spin_eV": 0.0, "distance_to_the_valence_top_of_the_other_spin_eV": 1.44}, "ground_state": {"method": "r²SCAN+U+rVV10", "program": "dft", "energy_above_hull_meV_per_atom": 82, "magnetic_order": "ferrimagnetic"}, "notes_on_the_results": {"notes": ["Electrons, whose edge lies at a point near k = (0.5, −0.22, 0.22): 46.9 mₑ in the ab plane and 310 along c, with a harmonic mean of 65. Their density-of-states mass, that of one band with both spins which would hold as many carriers as all their valleys do, is 15.6 mₑ. At the edge's own wavevector, the next band of its spin lies 0.02 eV higher. Among the states within 0.1 eV of the edge, that vertical distance falls to zero. The other spin's edge lies about 0.79 eV higher.", "Holes, whose edge lies at a point near k = (0.17, −0.06, 0.11): 77 mₑ in the ab plane and 200 along c, with a harmonic mean of 97. Their density-of-states mass, that of one band with both spins which would hold as many carriers as all their valleys do, is 16.0 mₑ. At the edge's own wavevector, the next band of its spin lies 0.02 eV lower. Among the states within 0.1 eV of the edge, that vertical distance falls to zero. The other spin's edge lies about 1.44 eV lower.", "HSE06 puts the conduction bottom at M, so the electrons' masses may differ from these.", "HSE06 puts the valence top at M, so the holes' masses may differ from these.", "The gap of these bands, 1.88 eV, is well under HSE06's, 3.67, so their edges may be other states than the real ones, or have other shapes.", "The remaining notes are on the crystal's structure and ground state.", "A distortion to a lower symmetry strains the crystal by up to 1.2% and shifts atoms by up to 0.06 Å, which is averaged out in the structure that is given."], "on_the_method": {"known_error": "We have no test on magnets or on bands as narrow as its electrons' and holes', whose masses depend strongly on the functional and the U, and whose real carriers often hop as small polarons."}}, "run_times": {"this_property": ["r²SCAN+U+rVV10 single point with band energies, 5 runs (18 atoms, 96 k-points, spin-polarised): from 4.2 min (bands at 2 k-points) to 7.2 min (bands at 320 k-points) on 16 vCPUs (Intel Xeon), summing to 27 min.", "BoltzTraP2, band interpolation and Boltzmann transport (18 atoms, 14 bands, 56 irreducible k-points): 4 s on 4 vCPUs (Intel Xeon).", "Together these used 7.2 vCPU-hours."]}}